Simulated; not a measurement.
{"formula": "Ta3Ge", "space_group": "I-4", "property": "dilute substitutional solute", "of": {"solute": "Ir"}, "method": {"name": "r²SCAN supercell, relaxed in a fixed cell and corrected for its strain", "program": "dft", "known_error": "In pure non-magnetic metals, plain r²SCAN missed 22 measured heats of solution by 0.13 eV on average and up to 0.5, 32 changes of volume by 0.6 Å³ and up to 3.8, with transition metals' the worst, and 18 bindings with a vacancy by 0.07 eV and up to 0.2, and all three heats at saturation were 0.3 to 0.7 eV too high; no compound was checked."}, "notes": ["One atom of Ir took the place of one of Ge or Ta in a supercell of 48 atoms that repeats every 10.4 Å, and the atoms were relaxed in the fixed cell. Each of four unlike sites was calculated.", "An element's sites are numbered in the order in which the structure lists them.", "The values leave out spin–orbit coupling.", "The remaining notes are on the crystal's structure and ground state.", "A real form can lie above another if it is made at high pressure or temperature. DFT can also misrank two forms, as r²SCAN puts rutile above anatase, and hcp Co above bcc."], "structure": {"cell": {"a": 10.354, "c": 5.157}, "sites": [["Ta", "8g", 0.0152, 0.1441, 0.2404], ["Ta", "8g", 0.084, 0.5986, 0.0205], ["Ta", "8g", 0.1893, 0.7151, 0.4903], ["Ge", "8g", 0.0271, 0.2093, 0.7366]], "relaxed_in": "r²SCAN", "starting_structure": "a calculated one from the Materials Project"}, "values": {"replaces": "Ge", "heat_of_solution_from_its_element_eV": -1.08, "chemical_potential_of_the_replaced_atom_for_that_heat_from_its_element_eV": -1.24, "heat_of_solution_at_saturation_eV": 1.09, "change_of_volume_Å3_per_solute_atom": 2.1}, "ground_state": {"method": "r²SCAN", "program": "dft", "energy_above_hull_meV_per_atom": 19, "magnetic_order": "none"}, "notes_on_the_results": {"notes": ["Its heat of solution on Ge is −1.08 eV, counted from fcc Ir (space group Fm-3m), so dissolving it gives off heat. That is for the growth of the host that favours the solute most, with a chemical potential, counted from the element at 0 K, of −1.24 eV for Ge, in equilibrium with elemental Ta. The heat would be −0.20 eV on Ta2, −0.16 eV on Ta3 and 0.05 eV on Ta1, in the growth that favours each. So those differences needn't be site preferences. The Ir prefers the site of Ge to that of Ta2 by 0.97 eV where the host is grown poorest in Ge, and the site of Ge to that of Ta2 by 0.61 eV where it is poorest in Ta. At saturation the heat on Ge is 1.09 eV, with chemical potentials, counted from the elements at 0 K, of −1.90 eV for Ir and −0.97 eV for Ge, in equilibrium with solid Ta₃Ir (structure by analogy). That heat depends on how stable solid Ta₃Ir really is, for which only a predicted structure was used. The higher the heat at saturation, the less dissolves.", "With the Ir on Ge, relaxing moves the nearest atoms: 9 Ta by under 0.01 Å on average. The Ir ends 0.14 Å off the site, and as nearest neighbours has 9 Ta at 2.59 to 3.02 Å. By the cell's stress and the host's bulk modulus, each atom of Ir would swell the crystal by 2.1 Å³, or 12% of a mean atom's volume. The Ir has next to no moment.", "On Ta2 the Ir would change the volume by −5.1 Å³, and has 6 Ta at 2.54 to 3.09 Å and 2 Ge at 2.56 to 2.63 Å. On Ta3 it would change the volume by −4.0 Å³, and has 3 Ge at 2.54 to 3.23 Å and 10 Ta at 2.72 to 3.27 Å. On Ta1 it would change the volume by −4.7 Å³, and has 4 Ge at 2.57 to 2.66 Å and 4 Ta at 2.81 to 3.06 Å.", "No site between the atoms was calculated. Each cell was relaxed again after the Ir had been pushed 0.3 Å off its place, so that no symmetry could hold it. That gained no more than 0.02 eV. A lower form may still have been missed. Zero-point motion and the entropy of vibrations are left out.", "The remaining notes are on the crystal's structure and ground state.", "The crystal lies 19 meV per atom above another structure of this formula, one from the Materials Project in space group P4_2/n."]}, "run_times": {"this_property": ["Choice of a supercell: 2 s on 16 vCPUs (AMD EPYC).", "r²SCAN single point (16 atoms, 600 k-points): 93 s on 16 vCPUs (AMD EPYC).", "r²SCAN single point, 10 runs: from 71 s (16 atoms, 600 k-points) to 4.6 min (48 atoms, 200 k-points) on 16 vCPUs, summing to 24 min.", "r²SCAN relaxation in a fixed cell, 12 runs (48 atoms, 3×3×3 k-mesh): from 55 s (4 steps) to 1.8 min (7 steps) on 16 vCPUs, summing to 16 min.", "Together these used 11 vCPU-hours.", "Its runs, timed or not, include those on the perfect crystal, but not any shared ones behind its elements' energies and its competing phases."]}}